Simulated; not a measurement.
{"formula": "Ba4CaZr5O15", "space_group": "I-42m", "property": "effective masses", "method": {"name": "r²SCAN without spin–orbit coupling or phonons, as the bare bands' conductivity masses, averaged over each edge's carriers at 300 K", "program": "The DFT code and BoltzTraP2 26.3.1", "known_error": "We have no test on bands as narrow as its holes', whose masses depend strongly on the functional, and whose real carriers often hop as small polarons, while in our tests the electrons' masses of 12 semiconductors were 8% off HSE06's."}, "notes": ["A carrier's mass is the harmonic mean over directions.", "The distance to the next band is the least at one k-point, among the states within 0.1 eV of the edge.", "The calculated cell is nearly 5 copies of a smaller one. That folds the bands, so the next band can be the same one, brought from another wavevector.", "The remaining notes are on the crystal's structure and ground state.", "The gap in r²SCAN is typically 20 to 30% too narrow, by our tests."], "caution": "The crystal's structure or ground state is in some doubt; see the notes after the results.", "values": {"electron_mass_mₑ": 0.72, "electron_masses_by_direction_mₑ": {"in the ab plane": 0.68, "along c": 0.81}, "electron_density_of_states_mass_mₑ": 1.9, "effective_density_of_conduction_states_at_300_K_per_cm3": 6.5e+19, "distance_to_the_next_conduction_band_eV": 0.0, "hole_mass_mₑ": 4.3, "hole_masses_by_direction_mₑ": {"in the ab plane": 3.2, "along c": 13}, "hole_density_of_states_mass_mₑ": 7.5, "effective_density_of_valence_states_at_300_K_per_cm3": 5.1e+20, "distance_to_the_next_valence_band_eV": 0.0}, "structure": {"cell": {"a": 5.881, "c": 42.026}, "sites": [["Ba", "2a", 0, 0, 0], ["Ba", "2b", 0, 0, 0.5], ["Ba", "4e", 0, 0, 0.0999], ["Ba", "4e", 0, 0, 0.2011], ["Ba", "4e", 0, 0, 0.3988], ["Ca", "4e", 0, 0, 0.3002], ["Zr", "4d", 0, 0.5, 0.25], ["Zr", "8h", 0, 0.5, 0.0504], ["Zr", "8h", 0, 0.5, 0.1514], ["O", "4c", 0, 0.5, 0], ["O", "8h", 0, 0.5, 0.1009], ["O", "8h", 0, 0.5, 0.2007], ["O", "8i", 0.1954, 0.1954, 0.2541], ["O", "8i", 0.2051, 0.2051, 0.654], ["O", "8i", 0.2117, 0.2117, 0.85], ["O", "8i", 0.2298, 0.2298, 0.0504], ["O", "8i", 0.2299, 0.2299, 0.4497]], "relaxed_in": "r²SCAN", "starting_structure": "a calculated one from the Materials Project"}, "ground_state": {"method": "r²SCAN", "program": "dft", "energy_above_hull_meV_per_atom": 29, "magnetic_order": "none"}, "notes_on_the_results": {"notes": ["Two bands meet at the conduction bottom, to within 5 meV.", "The remaining notes are on the crystal's structure and ground state.", "Learned potentials relaxed some other structures of this formula and put them higher, and DFT didn't calculate them, so one may still be lower."]}, "run_times": {"this_property": ["r²SCAN single point with band energies, 6 runs (50 atoms, 25 k-points): from 30 s (bands at 15 k-points) to 5.0 min (bands at 320 k-points) on 16 vCPUs (AMD EPYC), summing to 16 min.", "r²SCAN single point with band energies (50 atoms, 25 k-points, bands at 1 k-point): 51 s on 4 vCPUs (Intel Xeon).", "BoltzTraP2, band interpolation and Boltzmann transport (50 atoms, 30 bands, 407 irreducible k-points): 11 s on 4 vCPUs (Intel Xeon).", "Together these used 4.4 vCPU-hours."]}}